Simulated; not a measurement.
{"formula": "Sc6IrAs2", "space_group": "P-62m", "property": "magnetic ground state among collinear orders", "method": {"name": "r²SCAN", "program": "dft", "known_error": "On metals with no moment on V to Ni or in an f shell in our tests, it told rightly whether a magnet has a net moment or is an antiferromagnet in 4 of 7, gave moments to 7 of 18 that have no magnetic order, and made weak magnets' moments several times too large. Its competing phases and elements may have used any of our builds. Put on one zero, their energies agreed within 0.13 meV per atom in nine of ten, but about one magnetic run in fifty ended in another state."}, "notes": ["The moments are spins alone, and a site's is that within a sphere whose radius is about 0.4 of its atom's shortest bond.", "A label such as Sc1 counts that element's sites, in the structure's order.", "The values with spin–orbit coupling rest on a further run, with no atom moved and the spins started along c. All the others leave it out.", "The polarisation is averaged over about 0.1 eV.", "r²SCAN can give a metal moments that are too large, or that the real one lacks, and can choose the wrong order."], "caution": "Some of these results are doubtful; see the notes after them.", "structure": {"cell": {"a": 7.368, "c": 3.877}, "sites": [["Sc", "3f", 0.4056, 0, 0], ["Sc", "3g", 0.7507, 0, 0.5], ["Ir", "1a", 0, 0, 0], ["As", "2d", "1/3", "2/3", 0.5]], "relaxed_in": "r²SCAN", "starting_structure": "a calculated one from the Alexandria database"}, "values": {"magnetic_order": "ferromagnetic", "kind_of_order_is_decided_in_this_method": true, "net_moment_μB_per_formula_unit": 3.57, "magnetisation_T": 0.23, "site_moments_μB": {"Sc1": 0.41, "Sc2": 0.24, "Ir": 0.1}, "spin_polarisation_at_fermi_level_percent": 36, "with_spin_orbit": {"sizes_of_spin_moments_μB": {"Sc": {"from": 0.24, "to": 0.41}}, "net_spin_moment_μB_per_formula_unit": 3.54}, "without_it_on_the_same_k_points": {"sizes_of_spin_moments_μB": {"Sc": {"from": 0.24, "to": 0.41}}, "net_spin_moment_μB_per_formula_unit": 3.52}, "list_of_orders": [{"order": "parallel spins", "energy_meV_per_magnetic_atom": 0}, {"order": "spins opposed in 2/9 of the Sc1–Sc1 pairs at 3.88 Å and none of the Sc2–Sc2 pairs at 3.88 Å (0.3 μB on only 2/3 of the Sc)", "energy_meV_per_magnetic_atom": 9.0}, {"order": "parallel spins (0.3 μB on only half of the Sc)", "energy_meV_per_magnetic_atom": 12.2}]}, "ground_state": {"method": "r²SCAN", "program": "dft", "energy_above_hull_meV_per_atom": 33}, "notes_on_the_results": {"notes": ["By their coarse meshes of k-points, the list's energies can be several meV off.", "This is the lowest state found from 12 collinear starts. The list's distances and energies, per Sc, are from rougher runs with fewer k-points, on the structure relaxed from parallel spins. With the two compared states relaxed and with the full k-points, the best other state lies 7.9 meV per Sc higher. The list leaves out further states, from +18.3 up."]}}